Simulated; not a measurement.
{"formula": "Mg3VO4", "space_group": "Cmmm", "property": "infrared spectrum", "method": {"name": "PBEsol+U (U = 2.4 eV on V), from the harmonic vibrations at Γ and the Born charges", "program": "dft", "known_error": "In our tests of r²SCAN on 200 measured infrared and Raman lines of 41 crystals, half of the frequencies were within 1.6% and nine in ten within 7%, soft ones worst, but no intensity was compared with a measurement; none of those tests was in PBEsol+U."}, "notes": ["By symmetry, the optical modes are 2Ag + 2B1g + B2g + B3g, seen in Raman spectra alone; 4B1u + 5B2u + 5B3u, seen in infrared spectra alone; and Au, seen in neither.", "The lines are at their harmonic, transverse frequencies. Stability away from Γ wasn't calculated. Only some are described one by one, mostly the strongest. Intensities are areas, averaged over directions and for a mole of the formula as it's written. A relative one has the largest as 100, and is null where symmetry forbids the line. Brackets give the direction of the field that is absorbed. Only the main shares of the kinetic energy are given. A line with no motion named may still stretch bonds.", "The remaining notes are on the crystal's structure and ground state.", "In our tests on oxides, the gap in r²SCAN with a U missed measured ones by 0.5 eV on average, and was about as often too wide as too narrow.", "r²SCAN+U can choose the wrong magnetic order, or give one to a crystal that really has none."], "caution": "Some of these results are doubtful; see the notes after them.", "values": {"infrared_active_lines": 14, "strongest_line_cm-1": 405, "its_intensity_km_per_mol": 1145, "total_intensity_km_per_mol": 4640, "highest_polar_longitudinal_frequency_cm-1": 679, "lines": [{"frequency_cm-1": 249, "symmetry": "B1u (∥ c)", "relative_intensity": 3, "raman_active": false, "kinetic_energy": "V 47%, Mg 38%"}, {"frequency_cm-1": 373, "symmetry": "B2u (∥ b)", "relative_intensity": 11, "raman_active": false, "kinetic_energy": "Mg 83%"}, {"frequency_cm-1": 398, "symmetry": "B3u (∥ a)", "relative_intensity": 83, "raman_active": false, "kinetic_energy": "O 68%, Mg 28%", "motion": "stretches Mg–O"}, {"frequency_cm-1": 398, "symmetry": "B1u (∥ c)", "relative_intensity": 85, "raman_active": false, "kinetic_energy": "O 69%, Mg 29%", "motion": "stretches Mg–O"}, {"frequency_cm-1": 405, "symmetry": "B2u (∥ b)", "relative_intensity": 100, "raman_active": false, "kinetic_energy": "O 68%, V 17%, Mg 15%", "motion": "stretches Mg–O"}, {"frequency_cm-1": 455, "symmetry": "B3u (∥ a)", "relative_intensity": 43, "raman_active": false, "kinetic_energy": "Mg 70%, O 30%", "motion": "stretches Mg–O"}, {"frequency_cm-1": 467, "symmetry": "B1u (∥ c)", "relative_intensity": 42, "raman_active": false, "kinetic_energy": "O 78%"}, {"frequency_cm-1": 469, "symmetry": "B2u (∥ b)", "relative_intensity": 19, "raman_active": false, "kinetic_energy": "Mg 60%, O 40%", "motion": "stretches Mg–O"}, {"frequency_cm-1": 482, "symmetry": "B3u (∥ a)", "relative_intensity": 9, "raman_active": false, "kinetic_energy": "O 48%, V 29%, Mg 22%", "motion": "stretches V–O"}, {"frequency_cm-1": 578, "symmetry": "Ag", "relative_intensity": null, "raman_active": true, "kinetic_energy": "O 100%", "motion": "stretches V–O and Mg–O"}], "all_absorbing_lines_cm-1": [249, 254, 264, 265, 285, 373, 398, 398, 405, 455, 467, 469, 482, 526], "their_relative_intensities": [3, 2, 0, 4, 1, 11, 83, 85, 100, 43, 42, 19, 9, 3]}, "structure": {"cell": {"a": 6.017, "b": 8.494, "c": 2.976}, "sites": [["Mg", "2a", 0, 0, 0], ["Mg", "4f", 0.25, 0.25, 0.5], ["V", "2b", 0.5, 0, 0], ["O", "4h", 0.2414, 0, 0.5], ["O", "4i", 0, 0.2467, 0]], "relaxed_in": "r²SCAN+U (U = 1 eV on V)", "starting_structure": "a calculated one from the Open Quantum Materials Database"}, "ground_state": {"method": "r²SCAN+U", "program": "dft", "energy_above_hull_meV_per_atom": 6, "magnetic_order": "antiferromagnetic"}, "notes_on_the_results": {"notes": ["Perturbation theory here doesn't take r²SCAN+U with spin, so the crystal was relaxed again in PBEsol+U, with a U of 2.4 eV on V. These results are for that crystal, and the structure that is given is the one from which it began. The new cell is the same size, and its gap on the k-mesh is 1.99 eV.", "The second strongest line, at 398 cm⁻¹, is 85% as strong as the strongest, so a small error could make them change places.", "The Born charges, as means over directions and each element's atoms, are 2.10 for Mg, 1.59 for V and −1.97 for O.", "The remaining notes are on the crystal's structure and ground state.", "The lowest calculated mixture of competing phases rests on the fitted energy of V, with which that metal's compounds are usually off by 0.1 eV for each of its atoms, and seldom by over 0.3. Alloys and other metal-rich compounds of V are left out in r²SCAN+U, and one of them might lower the mixture."]}, "run_times": {"this_property": ["PBEsol+U single point, 2 runs (16 atoms, spin-polarised): 8 s (60 k-points) and 53 s (288 k-points) on 4 vCPUs (Intel Xeon).", "PBEsol+U relaxation (16 atoms, 60 k-points, spin-polarised, 4 steps): 30 s on 4 vCPUs (Intel Xeon).", "PBEsol+U single point with band energies (16 atoms, 288 k-points, bands at 77 k-points, spin-polarised): 13 s on 16 vCPUs (AMD EPYC).", "PBEsol+U single point with band energies (16 atoms, 288 k-points, bands at 9 k-points, spin-polarised): 38 s on 4 vCPUs (Intel Xeon).", "PBEsol+U DFPT Γ-point phonons, permittivity and Born charges with their ground state (16 atoms, 5×5×5 k-mesh, 6×6×6 k-mesh for the field's response in a reduced basis, spin-polarised): 4.2 min on 16 vCPUs (AMD EPYC).", "Together these used 80 vCPU-minutes."]}}